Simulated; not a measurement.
{"formula": "HfCoSb", "space_group": "F-43m", "property": "the elastic constants, and the bulk, shear and Young's moduli", "method": {"name": "small strains, starting from the crystal as relaxed in PBE+D3", "program": "our DFT code", "run_in": "PBE+D3", "as_run": ["Our DFT code strained the relaxed crystal, in PBE+D3."], "in_general": "The cell is strained slightly along each independent direction, its atoms are relaxed, and the elastic constants are read from the stresses, in the ground state's own method and magnetic order. The moduli are Hill's means for a dense polycrystal at 0 K. They say how a perfect crystal gives at first, and nothing of when it yields or breaks. Our DFT code, VASP or ABINIT gives the forces and stresses, and our own scripts fit the constants to them. Outside our DFT code they also relax the atoms, and they correct VASP's stress for its cutoff."}, "notes": ["Our DFT code strained the relaxed crystal, in PBE+D3."], "values": {"bulk_modulus_in_GPa": 152, "shear_modulus_in_GPa": 90, "Young's_modulus_in_GPa": 225}, "structure": {"cell": {"a": 6.008}, "sites": [["Hf", "4a", 0, 0, 0], ["Co", "4c", 0.25, 0.25, 0.25], ["Sb", "4b", 0.5, 0.5, 0.5]], "relaxed_in": "PBE+D3", "starting_structure": "a calculated one from the Open Quantum Materials Database"}, "notes_on_the_results": {"notes": ["Elastic constants in GPa (atoms relaxed under strains of about 1%): C₁₁ = 296, C₁₂ = 80.7, C₄₄ = 79.2.", "A polycrystal, by Hill's mean: bulk modulus 152 GPa, shear modulus 89.5 GPa, Young's modulus 225 GPa, Poisson's ratio 0.25."]}, "run_times": {"this_calculation": ["Our DFT code, PBE+D3 relaxation in a fixed cell for the elastic constants, 2 runs (3 atoms, 7×7×7 k-mesh): 6 s (3 steps) and 6 s (4 steps) on 4 vCPUs (AMD EPYC)."]}}